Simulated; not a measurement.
{"formula": "SiC", "space_group": "P6_3mc", "property": "piezoelectric response", "method": {"name": "r²SCAN, from the Berry phases and stresses of strained cells, the Born charges and the vibrations at Γ, at 0 K", "program": "our DFT code", "known_error": "In our tests of r²SCAN on three crystals like wurtzite, d₃₃ was 2 to 20% from the measured one, and a soft crystal's coefficients, or those whose electrons' and atoms' parts largely cancel, can be much further off."}, "notes": ["The coefficients are the independent ones of one domain, in Voigt's notation, with x along a and y in the plane of a and b. e is for a held strain, and d for a free crystal.", "The remaining notes are on the crystal's structure and ground state.", "The gap in r²SCAN is typically 20 to 30% too narrow, by our tests."], "caution": "Some of these results are doubtful; see the notes after them.", "structure": {"cell": {"a": 3.075, "c": 5.048}, "sites": [["Si", "2b", "1/3", "2/3", 0], ["C", "2b", "1/3", "2/3", 0.3758]], "relaxed_in": "r²SCAN", "starting_structure": "a measured one from the Crystallography Open Database"}, "values": {"largest_longitudinal_e_C_per_m2": 0.33, "largest_longitudinal_d_pC_per_N": 0.6, "largest_shear_d_pC_per_N": 0.7, "size_of_hydrostatic_d_pC_per_N": 0.1, "largest_longitudinal_g_mV_m_per_N": 6.4, "largest_thickness_coupling_k2_percent": 0.2, "largest_shear_thickness_coupling_k2_percent": 0.1, "largest_clamped_film_e31f_C_per_m2": 0.16, "largest_harvesting_figure_GPa": 0.3, "e_C_per_m2": {"e15": -0.02, "e31": -0.13, "e33": 0.33}, "d_pC_per_N": {"d15": -0.1, "d31": -0.2, "d33": 0.6}, "elastic_constants_GPa": {"C11": 534, "C12": 107, "C13": 49.4, "C33": 575, "C44": 165}}, "ground_state": {"method": "r²SCAN", "program": "our DFT code", "energy_above_hull_meV_per_atom": 0, "magnetic_order": "none"}, "notes_on_the_results": {"notes": ["The longitudinal e is largest in size along c, at +0.33 C/m². Of that, −0.74 comes from the electrons with the atoms held, and +1.07 from the atoms' shifts, which follow the vibration at 773 cm⁻¹ (70% C and 30% Si, by kinetic energy).", "A plate's most nearly longitudinal thickness vibration has a coupling k² of up to 0.2%, with the plate's normal along c. Along it, the static permittivity with the cell held is 10.7, and the stiffness against stretching is 575 GPa. A shear thickness vibration's k² is up to 0.1%, with the normal along any direction 40° from c.", "In a film that its substrate holds in the plane, the transverse coefficient e₃₁,f, which is the charge on its faces for a stretch in the plane, is up to 0.16 C/m² in size, with the film's normal along c. The harvesting figure e₃₁,f²/ε is up to 0.3 GPa, with the normal along c, where the film's relative permittivity is 10.7.", "In size, the largest longitudinal d is 0.6 pC/N, along c. The largest voltage coefficient g of a plate with electrodes on its faces, which is d over the free crystal's permittivity, both along its normal, is 6.4 mV m/N, along c. The largest shear coefficient of any cut is 0.7 pC/N in size, with the field along any direction 34° from c, and the shear in a plane that contains the field. The hydrostatic coefficient, which is the polarisation that an equal pressure on all sides gives, is 0.1 pC/N in size. For a field along the polar axis, in whichever sense gives the larger result, the least of the three principal strain coefficients is −0.2 pC/N. That is no further from zero than its error of 0.8 pC/N, so its sign isn't settled.", "The remaining notes are on the crystal's structure and ground state.", "Another structure of this formula is level with the crystal within the error of its estimate. The estimate rests on a stored DFT result in VASP's r²SCAN, shifted by a fit to the scale of our DFT code's r²SCAN. Only the shift depends on a structure that a learned potential relaxed."]}, "run_times": {"this_property": ["Our DFT code, r²SCAN DFPT Γ-point phonons, permittivity and Born charges with their ground state (4 atoms, 320 k-points, 384-point k-mesh for the field's response in a reduced basis): 41 s on 4 vCPUs (AMD EPYC).", "Our DFT code, r²SCAN single point with Berry-phase polarisation, 5 runs (4 atoms, 320 k-points): 3 to 5 s each on 4 vCPUs (AMD EPYC), summing to 19 s.", "Together these used 4.0 vCPU-minutes."]}}